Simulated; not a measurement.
{"formula": "Sr2Au4Zn3Si", "space_group": "P-4m2", "property": "Mössbauer parameters", "of": {"nucleus": "197Au"}, "method": {"name": "r²SCAN", "program": "dft", "known_error": "Those of linear gold(I) were 11 to 38% too small, and those of square-planar gold(III) up to 1.9 mm/s off, most of all where the measured one is near zero."}, "notes": ["Spin–orbit coupling is left out, which can move the gradients at and beside Au. In our tests it moved some heavy elements' by next to nothing, and Bi's in Bi₂Se₃ by over half.", "The line was fitted to shifts from −1.47 to +2.45 mm/s, so one outside that range may be further off."], "caution": "Some of these results are doubtful; see the notes after them.", "values": {"sites": {"Au1": {"isomer_shift_mm_per_s": null, "quadrupole_splitting_mm_per_s": 2.09, "Vzz_1e21_V_per_m2": 19.7, "asymmetry": 0, "Vzz_axis": "along c"}, "Au2": {"isomer_shift_mm_per_s": null, "quadrupole_splitting_mm_per_s": 1.81, "Vzz_1e21_V_per_m2": 17.0, "asymmetry": 0, "Vzz_axis": "along c"}, "Au3": {"isomer_shift_mm_per_s": null, "quadrupole_splitting_mm_per_s": 2.11, "Vzz_1e21_V_per_m2": 18.0, "asymmetry": 0.8, "Vzz_axis": "at right angles to c"}}}, "structure": {"cell": {"a": 4.536, "c": 10.147}, "sites": [["Sr", "2g", 0, 0.5, 0.251], ["Au", "1a", 0, 0, 0], ["Au", "1b", 0.5, 0.5, 0], ["Au", "2g", 0, 0.5, 0.6189], ["Zn", "1c", 0.5, 0.5, 0.5], ["Zn", "2g", 0, 0.5, 0.8725], ["Si", "1d", 0, 0, 0.5]], "relaxed_in": "r²SCAN", "starting_structure": "a calculated one from the Alexandria database"}, "ground_state": {"method": "r²SCAN", "program": "dft", "energy_above_hull_meV_per_atom": 27, "magnetic_order": "none"}, "notes_on_the_results": {"notes": ["The parameters are for atoms at rest. Velocities are for the γ ray of 77.3 keV. The splitting has the sign of eQVzz, for the ground level's tabulated quadrupole moment Q of +547 mb (Stone, IAEA, INDC(NDS)-0833, 2021). A site's number counts its element's sites in the structure's order.", "At Au1 the isomer shift comes out as +4.60 mm/s.", "At Au2 the isomer shift comes out as +4.43 mm/s.", "At Au2, a coarser mesh of k-points changes the quadrupole splitting by 0.09 mm/s.", "At Au3 the isomer shift comes out as +4.78 mm/s.", "By Löwdin's projections in the DFT code, Au1's d orbitals hold 9.77 electrons, and dxy + dx²−y² − (dxz + dyz)/2 − dz² is +0.01, with z along the axis of Vzz; Au2's d orbitals hold 9.77 electrons, and dxy + dx²−y² − (dxz + dyz)/2 − dz² is 0.00, with z along the axis of Vzz; Au3's d orbitals hold 9.64 electrons, and dxy + dx²−y² − (dxz + dyz)/2 − dz² is −0.02, with z along the axis of Vzz. These counts move charge from anions to cations, so they compare only between sites with like neighbours, and to about 0.03 electron. A positive imbalance makes Vzz more positive, but uneven p orbitals, which aren't counted, often outweigh it.", "The isomer shift is against a source in Pt, from the density at the nucleus by a straight line that is fitted to the measured shifts of 12 sites. It misses those by nearly a fifth of their range, so the shift isn't given as a value."]}, "run_times": {"this_property": ["r²SCAN single point with electric field gradients (10 atoms, 1,960 k-points): 4.0 min on 4 vCPUs (Intel Xeon).", "r²SCAN single point with electric field gradients on a coarser k-mesh as a check (10 atoms, 968 k-points): 42 s on 4 vCPUs (Intel Xeon).", "r²SCAN single point (10 atoms, 432 k-points): 45 s on 4 vCPUs (AMD EPYC).", "Together these used 22 vCPU-minutes."]}}